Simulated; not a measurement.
{"formula": "CaV2O6·4H2O", "space_group": "P-1", "property": "refractive index and optical absorption", "method": {"name": "r²SCAN by independent particles, moved to HSE06's gap, without excitons, local fields, phonons or spin–orbit coupling", "program": "dft", "known_error": "In our tests on 54 crystals with direct gaps over 1.2 eV, it missed the refractive index measured below the gap by 3% on average, while Abbe numbers were about a quarter too high, and absorption near the edge was often only half the measured."}, "notes": ["The onsets share the error of HSE06's gap. In our tests on 35 oxides of early transition metals to which it gave over 4 eV, HSE06's gap was always wider than the measured one, mostly an edge of absorption, by 1.0 eV on average.", "Coordinates of k are in the reciprocal axes of the conventional cell.", "The remaining notes are on the crystal's structure and ground state.", "In our tests on thirteen oxides of pentavalent V, the gap in r²SCAN was from 13% narrower than the measured one to 30% wider, and more often wider."], "structure": {"cell": {"a": 6.855, "b": 8.402, "c": 8.684, "alpha": 66.19, "beta": 78.64, "gamma": 65.87}, "sites": [["Ca", "2i", 0.1518, 0.3388, 0.3493], ["V", "2i", 0.1054, 0.1191, 0.8309], ["V", "2i", 0.3629, 0.9376, 0.1694], ["O", "2i", 0.0162, 0.6646, 0.1822], ["O", "2i", 0.0791, 1.0059, 0.1156], ["O", "2i", 0.1197, 0.6834, 0.779], ["O", "2i", 0.182, 0.1259, 0.636], ["O", "2i", 0.2122, 0.5152, 0.5085], ["O", "2i", 0.3065, 0.0297, 0.316], ["O", "2i", 0.2992, 0.3821, 0.064], ["O", "2i", 0.3772, 0.0133, 0.9164], ["O", "2i", 0.4513, 0.71, 0.264], ["O", "2i", 0.4586, 0.7857, 0.6159], ["H", "2i", 0.0483, 0.7883, 0.8183], ["H", "2i", 0.2479, 0.7048, 0.7152], ["H", "2i", 0.2295, 0.4909, 0.9664], ["H", "2i", 0.2832, 0.5941, 0.4219], ["H", "2i", 0.3185, 0.4325, 0.5949], ["H", "2i", 0.4324, 0.3129, 0.0199], ["H", "2i", 0.4174, 0.8507, 0.4973], ["H", "2i", 0.3967, 0.8939, 0.6514]], "relaxed_in": "r²SCAN", "starting_structure": "a measured one from the Crystallography Open Database"}, "values": {"refractive_index_at_long_wavelengths": 1.81, "electronic_permittivity": 3.26, "refractive_index_at_589_nm": 1.85, "refractive_index_at_589_nm_by_polarisation": {"at 4° from a": 1.78, "at 54° from c": 1.84, "at 40° from c": 1.92}, "birefringence_at_long_wavelengths": 0.133, "birefringence_at_589_nm": 0.141, "abbe_number": 26, "onset_of_direct_absorption_at_1_per_μm_eV": 4.72, "onset_above_band_gap_eV": 0.14, "onset_of_direct_absorption_at_10_per_μm_eV": 4.73, "direct_absorption_at_589_nm_per_μm": 0, "efficiency_of_an_ideal_solar_cell_0.5_μm_thick_by_direct_absorption_percent": 0.0}, "measured": ["Measured: refractive index 1.77 (rossite, at 589 nm, single listed index)."], "ground_state": {"method": "r²SCAN", "program": "dft", "energy_above_hull_meV_per_atom": 4, "magnetic_order": "none"}, "notes_on_the_results": {"notes": ["Every transition is moved up by 1.23 eV, which makes the least direct gap 4.72 eV, as in HSE06. The band gap in HSE06 is 4.58 eV, and without phonons nothing is absorbed between the two.", "The transition across r²SCAN's least direct gap, at a point near k = (−0.37, 0.23, 0.2), is weak: its Kane energy 2|p|²/m is 0.18 eV, as a mean over polarisations. No transition at that point up to 3.0 eV higher has a mean Kane energy of 1 eV. But absorption is strong just above that gap, so the transition across the least direct gap doesn't describe the edge.", "Some polarisation reaches 1 per μm at 4.72 eV, and at 5.03 eV all of them do, a spread of 0.32 eV. The first polarisation lies at 20° from a and the last at 52° from c, 68° apart.", "Up to 12 eV, the mean ε₂, smoothed, has peaks of 3.3 at 6.1 eV and 3.2 at 8.7 eV."]}, "run_times": {"this_property": ["HSE06 single point with band energies (42 atoms, 18 k-points, bands at 8 k-points): 54 s on 16 vCPUs (AMD EPYC).", "r²SCAN single point with independent-particle optics, 2 runs (42 atoms, 48 k-points): 27 s (1 k-point for the optics, 89 empty bands) and 7.0 min (132 empty bands) on 16 vCPUs (AMD EPYC).", "Together these used 2.2 vCPU-hours."]}}